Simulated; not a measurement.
{"formula": "RbNpO4", "space_group": "P2_1/c", "property": "orbital make-up of the electronic states", "method": {"name": "r²SCAN, with Löwdin's projections of the states", "program": "our DFT code", "known_error": "In our tests on 61 crystals, our DFT code and VASP agreed within 0.05 eV on a centre and 1 point on a share nine times in ten, but another choice of orbitals often changes a share by 10 to 60% of itself, and typically moves a centre by 0.1 eV, or by 0.3 for an early metal's d and 0.7 for a metal's p."}, "notes": ["Our DFT code projects the states on free atoms' orbitals, made orthogonal by Löwdin's method, and our own script averages over energy, so counts and shares are approximate.", "A shell's centre is the mean energy of the middle 80% of its filled states, over all its element's atoms, and its marks are the means around their 10% and 90% points. Its count includes its share of the bonds, so a formally empty shell has one too.", "What a shell has below the lowest energy that is counted, as in the 2s bands of N, O and F, is left out, so its count can be short.", "Energies are from the valence-band top, and states are counted down to −12 eV, or −17 for Rb 4p. A shell may have gaps between its marks, so its centre is a mean and needn't be a level. Weight in a distant band can pull a mark far out, and the centre too.", "In reality the 5f states of Np are much changed by spin–orbit coupling and by correlation, which are left out, so their figures are only a rough guide.", "The shares of the highest filled and the lowest empty state are means over any states that are degenerate with them. Those within 0.3 eV can differ, since a flatter band nearby can outweigh that state.", "The rest of the states lies in shells that aren't named, such as most elements' outer s, or in no orbital, as between the atoms. Most metals' empty p shells aren't projected on, so their neighbours' counts and shares take in part of that weight.", "The d shell of Np is wide enough to take in part of the neighbours' states, so its weight in the filled states can be too high.", "These states are calculated without spin–orbit coupling, which would split Rb 4p.", "The remaining notes are on the crystal's structure and ground state.", "Where empty 5f levels set the gap, that in r²SCAN can be far narrower than a hybrid functional's, and we haven't tested it against measurement.", "With spin–orbit coupling a gap in r²SCAN is usually too narrow, so it needn't be nearer the real one than the gap without."], "values": {"filled_shells": {"Rb 4p": {"electrons_per_atom": 6.0, "centre_eV": -8.94, "lower_mark_eV": -9.1, "upper_mark_eV": -8.8}, "Np 6d": {"electrons_per_atom": 1.7, "centre_eV": -3.38, "lower_mark_eV": -4.1, "upper_mark_eV": -2.1}, "Np 5f": {"electrons_per_atom": 3.6, "centre_eV": -1.99, "lower_mark_eV": -3.2, "upper_mark_eV": -0.4}, "O 2p": {"electrons_per_atom": 4.4, "centre_eV": -2.32, "lower_mark_eV": -3.9, "upper_mark_eV": -0.5}}, "shares_within_0.3_eV_of_the_valence_band_top_percent": {"O 2p": 67, "Np 5f": 24, "the rest": 8}, "shares_within_0.3_eV_of_the_conduction_band_bottom_percent": {"Np 5f": 100}, "shares_of_the_highest_filled_state_percent": {"O 2p": 64, "Np 5f": 25, "the rest": 11}, "shares_of_the_lowest_empty_state_percent": {"Np 5f": 100}}, "structure": {"cell": {"a": 6.273, "b": 5.939, "c": 5.615, "beta": 91.84}, "sites": [["Rb", "2a", 0, 0, 0], ["Np", "2d", 0.5, 0, 0.5], ["O", "4e", 0.2228, 0.0892, 0.5247], ["O", "4e", 0.4172, 0.6796, 0.7207]], "relaxed_in": "r²SCAN", "starting_structure": "a calculated one from the Alexandria database"}, "ground_state": {"method": "r²SCAN", "program": "our DFT code", "energy_above_hull_meV_per_atom": 26, "magnetic_order": "none"}, "notes_on_the_results": {"notes": ["The highest energy at which Rb 4p holds most of the states is −8.74 eV, and the next band begins 4.40 eV above that.", "The remaining notes are on the crystal's structure and ground state.", "Another structure of this formula, one built by analogy with a form of BaNpO₄, in space group P2_1/c too but with its atoms arranged differently, lies 16 meV per atom below the crystal."]}, "run_times": {"this_property": ["Our DFT code, r²SCAN single point with density of states (12 atoms, 100 k-points, 900-point k-mesh for the density of states): 42 s on 16 vCPUs (Intel Xeon)."]}}